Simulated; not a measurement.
{"fragment": "Co(Me-amd)2", "formula": "CoC8H18N4", "covered_by": "I*, 6 in the cell, or 3.8 a nm²", "abbreviations": {"Me-amd": "N,N'-dimethylacetamidinate, C4H9N2"}, "face": "CoSi(100)", "about": "Part of a network of reactions for the thermal atomic layer deposition of CoSi on itself. The slab was cut from the crystal at rev-vdW-DF2's lattice (a = 4.419 Å), and is 7.5 Å thick, with its lowest 50% of atoms held and Co and Si outermost. In rev-vdW-DF2 it had the lowest surface energy, by only 1 to 3%, of 29 endings of 6 low-index faces that aren't polar, each in its smallest cell, at chemical potentials midway between those of the film's equilibria with its two neighbouring solids. In rev-vdW-DF2's tests of this slab with Cl, CO and an adatom, a finer k-mesh than the energies' moved an energy of adsorption by up to 0.008 eV (0.5%), a wider cell (where the site was the same) by 0.005 eV (0.3%), and more held layers by 0.01 eV (0.7%), where the percentages are of those energies' mean size. The clean slab has no moment in rev-vdW-DF2, but r²SCAN+rVV10 has a magnetic state that is 20 meV an atom lower, which isn't used.", "method": "Plane-wave PAW DFT in our DFT code. rev-vdW-DF2 made the structures and vibrations, from starts that learned potentials proposed, and r²SCAN+rVV10, optB88-vdW and RPBE are single points on those structures. optB88-vdW is close kin to rev-vdW-DF2, so their agreement shows little. RPBE has no dispersion, so it binds large fragments too weakly, to the slab and to each other. A star marks what is adsorbed. Energies are electronic, with no zero-point energy unless they say so. PET-MAD ran with D3 dispersion. The slab is Co64Si64, with its lowest 64 atoms held, in a cell of 1.56 nm² by 25 Å, with a dipole correction. Its k-mesh is 2×2 shifted for structures and 2×2 shifted for energies, which are extrapolated from a Gaussian smearing of 0.2 eV. Each energy had a search for lower electronic states. rev-vdW-DF2's also tested for a magnet, and the other methods have spin only where it found one. In a bond or a structure the slab's atoms are marked (s) and the layer's (l), and z is from the slab's highest atom under the layer alone. Atoms count as bonded within 1.22 times the sum of their covalent radii plus 0.1 Å, and hollows of different stacking aren't told apart. Wavenumbers are with the slab held still, so by the reduced mass the stretch of a bond to one of its atoms is too low, by up to about half where that atom is much the lighter. The layer is held still too, so the stretch of a heavy atom's bond to one of its light atoms can be several times too low. The layer's copies are spectators, and whatever the equation names is added to them. Every structure has that same count, which stay whole on the slab but are arranged anew, and its energy is taken against the layer alone, as its own search arranged it, which needn't be the lowest way. What is added can squeeze the spectators into the rest of a small cell, which can cost more than on a wide face at this coverage. Only a metal atom that is added, bare or in a complex, may bond to spectators, and not if one of its ligands is their like. Any other bond to one counts as another species, and so as another step. Whether such a layer would form, or last at a process's temperature, isn't tested here.", "the_layer_alone_in_rev-vdW-DF2": {"copies_by_their_bonds": {"I to 1 Co and 1 Si": 6}}, "known_errors": ["Against 9 binding energies of H, O and small molecules on Ru, Rh and Ir, derived from measurements, the mean absolute error was 0.33 eV (29% of the mean size) in rev-vdW-DF2, 0.49 (43%) in r²SCAN+rVV10, 0.33 (29%) in optB88-vdW and 0.29 (25%) in RPBE. In rev-vdW-DF2, all of them were too strong. RPBE's error is mostly that of NH₃ and two alkanes, which it binds too weakly or not at all. In rev-vdW-DF2, 7 differences between them of over 0.2 eV (0.61 on average) were 25% off, and 100% had the right sign. So rev-vdW-DF2 missed our pass mark (0.2 eV and 25%, with differences under 50% off and 85% right in sign). Trends between faces are barely tested. No measured case had a halogen, a precursor or a large ligand, or was on Mo or a compound.", "In all 26 whole reactions that were checked against tabulated enthalpies (of metal halides, carbonyls and RuO₄), all four methods put the way from the gaseous precursor to the film too far uphill, by a mean 1.6 to 1.9 eV a molecule (47% to 57% of the mean size). Their spread doesn't show this error, and how it's shared among the steps is unknown.", "That check is of clean faces. Among spectators only two values were checked, water's binding among O on Ru and CO's barrier to burning among O on Rh (with 0.44 of a layer, against the measured 0.5), and the mean absolute error was 0.18 eV (20% of the mean size) in rev-vdW-DF2, 0.33 (37%) in r²SCAN+rVV10, 0.18 (21%) in optB88-vdW and 0.27 (30%) in RPBE. These are too few for a pass.", "A lower arrangement may exist. A fragment that is no step's reactant has seldom had such a start.", "Of 161 random states and tops on covered faces, a search twice as long from another seed found one lower by over 0.1 eV for 29 (18%), by 1.12 eV at most, and only a higher one for 25. It found one for 1 of the 2 that had none.", "In 14 random cases with no spin in the narrower cells, VASP's r²SCAN+rVV10 gave the saddles' heights over their two ends within 0.008 eV of this program's on average (1.0% of their mean size), and 0.04 eV at worst."], "search": "The learned potential PET-MAD relaxed 56 starts, and then 32 changes to the lowest. The starts brought the free molecule down onto the layer or into a hole in it, or took its poses from the clean face, so a lower form may lie behind a barrier. One more had DFT's state on the clean face, held while the spectators settled. Another learned potential relaxed the lowest again. DFT relaxed 4 of the proposed structures.", "reaction": "Co(Me-amd)2(g) → Co(Me-amd)2*", "its_energy_eV": {"covered": {"rev-vdW-DF2": -4.78, "r²SCAN+rVV10": -4.82, "optB88-vdW": -4.98, "RPBE": -1.29, "range": "3.69 eV, 93% of their mean size (0.20 eV without RPBE)", "signs": "agree"}, "clean": {"rev-vdW-DF2": -4.86, "r²SCAN+rVV10": -4.98, "optB88-vdW": -4.9, "RPBE": -2.43}}, "rise_from_the_clean_face_eV": {"rev-vdW-DF2": 0.07, "r²SCAN+rVV10": 0.16, "optB88-vdW": -0.08, "RPBE": 1.14, "range": "1.22 eV, 337% of their mean size (0.24 eV without RPBE)", "signs": "differ"}, "entrance": "PET-MAD pressed the molecule through the layer onto the slab and lifted it off in several ways, and DFT relaxed only the highest point of the lowest one or two, with the height of its centre held and springs that keep its bonds from stretching far, which can raise it. A point whose layer then moved by over 0.8 Å is passed over, so the easiest way in may be lower. It lay 3.4 Å from the slab, and at -1.18 eV against the free molecule in rev-vdW-DF2. So no clear barrier over the gas was seen, but the potential may hide one further in.", "in_rev-vdW-DF2": {"bonded": "Co to 3 Co and 2 Si; N to 1 Co (×2); N to 1 Si", "bonded_on_the_clean_face": "Co to 3 Co and 2 Si; N to 1 Co (×2); N to 1 Si", "bonds_to_the_slab_Å": {"Co1–Si(s)": [2.21, 2.23], "Co1–Co(s)": [2.51, 2.61, 2.69], "N12–Co(s)": [1.95], "N21–Si(s)": [1.85], "N27–Co(s)": [1.95]}, "own_bonds_Å": {"Co1–N6": 1.86, "C2–N6": 1.46, "N6–C7": 1.34, "C7–C8": 1.51, "C7–N12": 1.33, "N12–C13": 1.46, "C17–N21": 1.46, "N21–C22": 1.33, "C22–C23": 1.5, "Co1–N27": 2.21, "C22–N27": 1.36, "N27–C28": 1.48}, "bader_charge_e": -0.76, "bader_charges_e": {"Co1": 0.17, "C2": 0.32, "N6": -1.09, "C7": 1.02, "C8": 0.01, "N12": -1.08, "C13": 0.3, "C17": 0.31, "N21": -1.41, "C22": 0.98, "C23": 0.01, "N27": -1.08, "C28": 0.3}, "work_function_eV": {"the_layer_alone": 5.19, "with_it": 4.46}, "moment_of_the_cell_μB": 1.42, "to_the_nearest_spectators_Å": ["H14–I(l) 2.70", "H18–I(l) 2.96", "H3–I(l) 2.97"], "structure_Å": "Co1 0.00 0.00 1.11; C2 -0.45 0.79 3.76; H3 -0.56 1.82 4.12; H4 -0.25 0.12 4.62; H5 -1.42 0.51 3.32; N6 0.59 0.67 2.74; C7 1.83 1.09 3.00; C8 2.19 1.59 4.38; H9 1.30 1.96 4.91; H10 2.92 2.41 4.32; H11 2.64 0.78 4.98; N12 2.76 1.04 2.05; C13 4.14 1.24 2.50; H14 4.38 2.31 2.58; H15 4.33 0.76 3.47; H16 4.82 0.79 1.77; C17 -4.31 -1.75 2.62; H18 -4.55 -2.80 2.85; H19 -4.31 -1.15 3.53; H20 -5.09 -1.36 1.96; N21 -3.03 -1.67 1.92; C22 -1.90 -1.96 2.58; C23 -2.01 -2.31 4.04; H24 -2.61 -3.22 4.14; H25 -1.03 -2.48 4.50; H26 -2.53 -1.51 4.58; N27 -0.71 -1.93 1.92; C28 0.46 -2.46 2.65; H29 0.68 -1.86 3.55; H30 1.33 -2.41 2.00; H31 0.31 -3.51 2.93; Co(s) -1.45 0.24 -0.93; Si(s) 0.78 -0.69 -0.84; Si(s) 0.15 1.95 0.03; Co(s) 2.39 0.80 0.15; Co(s) -0.72 -2.24 -0.01; Si(s) -2.94 -1.25 0.12; I(l) 5.75 4.63 2.39; I(l) -3.68 -5.61 2.47; I(l) -0.54 4.27 2.45"}, "notes": ["Each method takes the free molecule at its own lowest spin, with 1 unpaired electron in rev-vdW-DF2, but 3 in r²SCAN+rVV10. On the surface they all began from rev-vdW-DF2's spin, so one that favours another may bind it too weakly, by up to several tenths of an eV."], "notes_on_the_results": {"doubts": ["Co(Me-amd)2* has a moment, but r²SCAN+rVV10 would make the whole slab a magnet. So that method ran without spin, and its energy includes rev-vdW-DF2's change with spin, of -0.04 eV.", "Co(Me-amd)2* on the clean face has a moment, but r²SCAN+rVV10 would make the whole slab a magnet. So that method ran without spin, and its energy includes rev-vdW-DF2's change with spin, of -0.06 eV."]}, "run_times": ["a search for a fragment's layers with the learned potential PET-MAD (144 atoms): 2,284 s on 16 vCPUs (AMD EPYC).", "anneals by molecular dynamics, and relaxations with a learned potential, and not DFT (134 atoms): 41 s on one shared H100.", "relaxations with a learned potential, and not DFT, 2 runs (134 to 165 atoms): 2 s each on one shared H100.", "rev-vdW-DF2 relaxation of a slab in our DFT code, 9 runs (134 to 165 atoms): 81 to 1,587 s each on 16 vCPUs (AMD EPYC, Intel Xeon).", "rev-vdW-DF2 single point on a slab in our DFT code, with a search for lower electronic states, 9 runs (134 to 165 atoms): 53 to 4,796 s each on 16 vCPUs (AMD EPYC, Intel Xeon).", "a search for a fragment's poses with the learned potential PET-MAD (159 atoms): 3,220 s on 16 vCPUs (AMD EPYC).", "a search for a fragment's poses among spectators with the learned potential PET-MAD (165 atoms): 3,376 s on 16 vCPUs (Intel Xeon).", "a search for spectators' places around a held fragment with the learned potential PET-MAD (165 atoms): 196 s on 16 vCPUs (AMD EPYC).", "r²SCAN+rVV10 single point on a slab in our DFT code, with a search for lower electronic states, 4 runs (134 to 165 atoms): 298 to 453 s each on 16 vCPUs (Intel Xeon).", "optB88-vdW single point on a slab in our DFT code, with a search for lower electronic states, 4 runs (134 to 165 atoms): 47 to 2,658 s each on 16 vCPUs (AMD EPYC, Intel Xeon).", "RPBE single point on a slab in our DFT code, with a search for lower electronic states, 4 runs (134 to 165 atoms): 38 to 2,133 s each on 16 vCPUs (AMD EPYC, Intel Xeon).", "rev-vdW-DF2 force constants of an adsorbate by finite differences in our DFT code, 6 runs (165 atoms): 1,374 to 3,923 s each on 16 vCPUs (AMD EPYC, Intel Xeon).", "rev-vdW-DF2 relaxation with a molecule's height held in our DFT code, with the learned potential PET-MAD choosing the steps, 2 runs (165 atoms): 767 to 925 s each on 16 vCPUs (AMD EPYC, Intel Xeon)."]}